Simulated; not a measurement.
{"material": "amorphous SiO₂/largely crystalline HfO₂ with an oxide layer of 50% Gd and 50% Sm, at 3.6×10¹⁴ cations/cm²", "family": "thinner and thicker dipole layers between amorphous silica and largely crystalline hafnia", "design": {"dopant": "Sm", "codopant": "Gd", "share": 50, "cations": 4}, "added_cations_1e14_per_cm2": {"Gd": 1.81, "Sm": 1.81}, "method": "Learned potentials made this structure. NEP89 quenched the two films, and PET-MAD relaxed them, and then, with every mass set to 25 u, melted the middle of the stack at 5000 K, held it at 3200 K for 4.5 ps, cooled it to 1400 K in 9 ps and then to 100 K, and relaxed it. r²SCAN in VASP at 420 eV (PAW, Γ point, dipole correction) then relaxed it for up to 12 steps, towards 0.12 eV/Å. Atoms tagged 0 stayed where the potentials put them, and those tagged 2 moved as one body. A threshold shift is the vacuum step of a blank, which is the same stack with a layer of HfO₂, less this stack's. The learned potential is poor for open 4f shells, so it melted Y in place of Gd, and only the DFT relaxation tells the two apart. There Gd is trivalent, with its 4f electrons held in the core, so their levels are left out of the gap. The learned potential is poor for open 4f shells, so it melted Y in place of Sm, and only the DFT relaxation tells the two apart. There Sm is trivalent, with its 4f electrons held in the core, so their levels are left out of the gap. Our DFT code has no PAW file of Eu, Gd or Yb with 4f in the core, so VASP calculated these cells. The undoped ones are our DFT code's. The blank's layer has as many cations as this one. What HSE06 adds to the blank is taken from a blank with eight. No cell was tested for whether bonds still join the silica to the hafnia.", "check_against_measurements": "At this dose the method failed its check. With La, Al and Y, mean shifts from the blank were 0.165 V off, where predicting no shift gives 0.166, though the three came out in the measured order. From the stack with no layer, which wasn't the check's zero, they were 0.05 V off. The measured values were interpolated or scaled from other doses, and the other elements and quantities are unchecked at this one. Measured with Gd alone, in other stacks: about −0.35 V from a cap of unknown dose, though +0.11 V without the gate's silicon overlayer (Caraveo-Frescas et al., Applied Physics Letters, 2012). No measured shift was compared for Sm.", "limits": "There is no silicon channel, gate metal or fixed charge, and the layer was put at the interface by hand. The potentials have no explicit long-range electrostatics. PET-MAD's energies favour large dipoles more than r²SCAN's do, so it probably exaggerates differences between layers. The slab's free faces can set its gap. The melt's height is fixed by an assumed volume for each oxide, which the added thickness mostly repeats.", "note": "This is one small glass. Its step scatters from glass to glass by 0.6 to 1.2 V, depending on the layer, so only the mean of many is a prediction. A state's shares are of its weight inside VASP's PAW spheres, and another division would give other shares.", "caution": "Some of these results are doubtful; see the notes after them.", "zero_of_the_shifts": "The blank only adds HfO₂ to HfO₂, which should shift nothing, yet its vacuum step lies 0.21 ± 0.05 V from that of the stack with no layer, for an unknown cause. So the zero of these shifts is unsure by about that much, and those from the blank were mostly more negative than the measured ones.", "threshold_shift_of_all_cells_V": {"mean": -0.301, "standard_error": 0.076, "cells": 128, "mean_from_the_stack_with_no_layer": -0.088}, "r2SCAN": {"vacuum_step_hafnia_less_silica_eV": -0.623, "slab_gap_eV": 4.565, "highest_filled_state_shares": {"Si": 0.0, "O": 0.95, "Hf": 0.05, "Gd": 0.0, "Sm": 0.0}, "lowest_empty_state_shares": {"Si": 0.09, "O": 0.28, "Hf": 0.38, "Gd": 0.16, "Sm": 0.09}, "threshold_shift_V": -0.779, "largest_force_left_eV_per_angstrom": 0.204, "dopants": {"Gd": {"effective_coordination_number": 5.92, "oxygen_bond_angstrom": 2.33, "share_of_its_oxygens_on_Si": 0.5, "share_of_its_oxygens_on_Hf": 0.67}, "Sm": {"effective_coordination_number": 4.59, "oxygen_bond_angstrom": 2.267, "share_of_its_oxygens_on_Si": 0.2, "share_of_its_oxygens_on_Hf": 0.8}}, "Si_O_Si_bridges": 44, "oxygens_on_one_Si": 8, "O_O_bonds": 0}, "structure_from_the_learned_potentials": {"cell_angstrom": [10.5, 10.5, 28.0], "elements": "Si O O Si Si Si Si O O Si Si O Si O O O O O O Si O O Si O O O O Si O Si O Si O O O O O O Si O O O Si O Si O Si Si O Si O Si Si O O Si O O O O O O O Si O Si O O O O O O O O O Hf Hf Hf O O O Hf O Hf O Hf O Hf Hf Hf O O O Hf O O Hf Hf O O Hf Hf O O O Hf O O Hf O O Hf O O O O O Hf Hf O O Hf O O Hf O O Hf Hf O O O O O O O O O O O Hf O O O O O O Gd Gd Sm O O Sm O", "tags": "0001100000110101011101100110010111110111010011111000110111100100101010101212122222122221221121121121212111221112112121221122122221112112112111221111111111", "positions_angstrom": [[0.76, 0.581, 5.92], [4.452, 4.374, 8.086], [8.65, 3.185, 6.809], [6.801, 5.567, 13.649], [10.408, 3.896, 10.367], [4.683, 7.5, 6.62], [5.706, 1.906, 6.013], [0.191, 9.733, 6.627], [2.17, 0.05, 5.268], [8.631, 1.666, 6.22], [7.214, 6.889, 10.952], [4.224, 8.161, 10.533], [9.533, 9.768, 7.77], [2.586, 6.9, 14.411], [4.379, 6.017, 6.007], [5.891, 5.286, 14.934], [1.183, 1.844, 6.846], [8.088, 1.318, 12.351], [9.207, 3.507, 11.407], [9.262, 0.766, 13.443], [5.341, 3.475, 5.748], [5.618, 10.142, 9.426], [8.426, 2.902, 12.637], [3.704, 10.429, 7.523], [3.813, 7.754, 7.976], [2.591, 9.933, 13.685], [0.979, 2.657, 10.56], [9.352, 4.511, 7.413], [2.787, 3.875, 6.109], [1.001, 6.649, 14.576], [4.206, 8.718, 5.629], [1.827, 0.264, 12.549], [10.239, 9.876, 9.229], [0.294, 0.538, 13.074], [6.142, 1.494, 15.161], [5.17, 10.182, 12.097], [7.197, 1.58, 5.47], [8.684, 6.402, 11.399], [3.283, 4.396, 9.224], [6.335, 6.104, 12.155], [8.646, 0.603, 7.463], [3.485, 3.648, 10.636], [1.56, 3.396, 7.057], [2.054, 3.38, 8.602], [3.237, 7.513, 9.424], [1.631, 10.072, 11.103], [10.267, 6.552, 11.633], [2.647, 2.238, 10.647], [1.804, 8.228, 9.306], [7.62, 7.162, 7.768], [9.89, 1.242, 5.227], [4.726, 0.668, 8.553], [5.412, 9.28, 10.822], [2.647, 1.604, 12.151], [8.622, 8.436, 7.765], [0.781, 9.084, 10.176], [7.131, 6.695, 9.306], [3.594, 1.34, 9.613], [7.48, 4.009, 13.319], [9.582, 4.357, 9.009], [0.354, 4.46, 6.778], [0.029, 8.052, 11.137], [4.675, 0.869, 5.293], [4.265, 4.461, 6.462], [6.811, 8.449, 11.126], [3.661, 10.243, 5.898], [2.977, 5.926, 9.604], [8.454, 5.859, 7.184], [0.231, 6.474, 13.157], [5.608, 1.663, 7.63], [0.518, 5.32, 10.881], [6.298, 7.531, 6.881], [2.265, 5.064, 19.013], [6.49, 1.574, 22.771], [7.551, 1.505, 18.332], [5.052, 1.573, 21.245], [5.961, 1.776, 17.064], [10.308, 5.068, 21.241], [6.164, 10.322, 20.958], [8.935, 5.067, 22.709], [3.638, 6.828, 20.765], [10.302, 1.573, 21.242], [1.999, 3.437, 17.112], [5.05, 8.574, 21.251], [3.636, 10.326, 20.762], [7.638, 10.322, 22.343], [8.897, 3.313, 20.758], [3.39, 6.802, 18.701], [7.64, 6.821, 22.343], [7.641, 3.318, 22.341], [5.121, 8.82, 15.153], [1.957, 6.79, 17.192], [3.679, 8.578, 22.723], [0.869, 5.06, 17.511], [9.964, 1.593, 19.052], [8.89, 6.823, 20.758], [3.517, 10.305, 18.659], [8.655, 10.228, 18.524], [1.238, 8.573, 22.77], [9.991, 5.048, 19.084], [2.388, 6.823, 22.347], [8.579, 3.333, 18.603], [6.173, 3.321, 20.95], [2.411, 9.716, 16.702], [8.128, 6.327, 14.27], [3.42, 3.311, 18.638], [0.924, 3.321, 20.95], [6.496, 5.069, 22.771], [3.146, 8.69, 15.089], [7.582, 9.632, 16.666], [5.02, 10.428, 17.292], [2.389, 3.321, 22.344], [7.238, 6.898, 16.918], [2.252, 8.617, 18.98], [0.917, 6.823, 20.957], [7.417, 5.08, 18.744], [0.915, 10.324, 20.956], [8.489, 6.818, 18.713], [2.385, 10.324, 22.347], [8.931, 8.573, 22.713], [7.359, 3.604, 16.767], [5.964, 8.56, 17.348], [3.68, 1.573, 22.719], [3.646, 3.319, 20.761], [5.925, 5.188, 17.134], [6.165, 6.824, 20.959], [1.244, 5.07, 22.77], [10.302, 8.574, 21.243], [5.056, 5.07, 21.246], [9.816, 6.945, 17.208], [4.764, 3.412, 17.089], [10.004, 8.592, 19.135], [8.887, 10.324, 20.756], [4.782, 5.11, 19.017], [0.448, 5.333, 15.391], [6.491, 8.572, 22.773], [2.326, 1.424, 18.678], [7.425, 8.576, 18.921], [1.238, 1.576, 22.772], [9.91, 3.45, 17.047], [0.831, 8.486, 17.528], [4.797, 1.667, 19.106], [3.684, 5.072, 22.715], [8.93, 1.568, 22.716], [8.548, 10.006, 14.099], [0.512, 8.088, 15.253], [4.785, 8.542, 19.094], [8.756, 8.146, 15.488], [8.867, 4.305, 15.304], [6.221, 10.332, 13.956], [10.131, 10.146, 17.075], [4.664, 6.892, 17.105], [0.762, 1.594, 17.281], [9.325, 2.408, 14.017]]}, "structure_after_r2SCAN": {"cell_angstrom": [10.5, 10.5, 28.0], "elements": "Si O O Si Si Si Si O O Si Si O Si O O O O O O Si O O Si O O O O Si O Si O Si O O O O O O Si O O O Si O Si O Si Si O Si O Si Si O O Si O O O O O O O Si O Si O O O O O O O O O Hf Hf Hf O O O Hf O Hf O Hf O Hf Hf Hf O O O Hf O O Hf Hf O O Hf Hf O O O Hf O O Hf O O Hf O O O O O Hf Hf O O Hf O O Hf O O Hf Hf O O O O O O O O O O O Hf O O O O O O Gd Gd Sm O O Sm O", "tags": "0001100000110101011101100110010111110111010011111000110111100100101010101212122222122221221121121121212111221112112121221122122221112112112111221111111111", "positions_angstrom": [[0.76, 0.581, 5.92], [4.452, 4.374, 8.086], [8.65, 3.185, 6.809], [6.57, 5.443, 13.469], [10.394, 3.907, 10.377], [4.683, 7.5, 6.62], [5.706, 1.906, 6.013], [0.191, 9.733, 6.627], [2.17, 0.05, 5.268], [8.631, 1.666, 6.22], [7.069, 6.853, 10.888], [4.152, 8.153, 10.521], [9.533, 9.768, 7.77], [2.373, 6.803, 14.23], [4.379, 6.017, 6.007], [5.738, 5.111, 14.8], [1.183, 1.844, 6.846], [8.06, 1.256, 12.094], [9.181, 3.505, 11.381], [9.155, 0.715, 13.26], [5.341, 3.475, 5.748], [5.596, 10.122, 9.417], [8.284, 2.834, 12.48], [3.704, 10.429, 7.523], [3.813, 7.754, 7.976], [2.454, 9.898, 13.657], [0.988, 2.692, 10.564], [9.352, 4.511, 7.413], [2.787, 3.875, 6.109], [0.798, 6.588, 14.477], [4.206, 8.718, 5.629], [1.755, 0.253, 12.506], [10.238, 9.927, 9.209], [0.224, 0.585, 12.998], [5.884, 1.539, 15.08], [5.046, 10.171, 12.07], [7.197, 1.58, 5.47], [8.534, 6.338, 11.294], [3.279, 4.392, 9.223], [6.127, 6.023, 11.987], [8.646, 0.603, 7.463], [3.501, 3.642, 10.631], [1.56, 3.396, 7.057], [2.054, 3.38, 8.602], [3.19, 7.499, 9.404], [1.58, 10.007, 11.092], [10.098, 6.562, 11.565], [2.65, 2.24, 10.643], [1.745, 8.187, 9.275], [7.62, 7.162, 7.768], [9.89, 1.242, 5.227], [4.726, 0.668, 8.553], [5.335, 9.271, 10.815], [2.614, 1.571, 12.126], [8.622, 8.436, 7.765], [0.726, 9.058, 10.138], [7.028, 6.702, 9.247], [3.591, 1.346, 9.602], [7.249, 3.899, 13.082], [9.582, 4.357, 9.009], [0.354, 4.46, 6.778], [-0.145, 8.038, 11.0], [4.675, 0.869, 5.293], [4.265, 4.461, 6.462], [6.716, 8.414, 11.134], [3.661, 10.243, 5.898], [2.938, 5.913, 9.582], [8.454, 5.859, 7.184], [-0.074, 6.611, 13.119], [5.608, 1.663, 7.63], [0.455, 5.341, 10.919], [6.298, 7.531, 6.881], [1.977, 5.028, 18.853], [6.194, 1.533, 22.588], [7.287, 1.403, 18.183], [4.756, 1.532, 21.062], [5.672, 1.747, 16.98], [10.011, 5.027, 21.058], [5.868, 10.28, 20.776], [8.639, 5.026, 22.526], [3.342, 6.787, 20.583], [10.006, 1.531, 21.059], [1.742, 3.43, 16.941], [4.753, 8.533, 21.068], [3.34, 10.285, 20.58], [7.341, 10.28, 22.16], [8.6, 3.271, 20.575], [3.127, 6.748, 18.544], [7.344, 6.779, 22.161], [7.344, 3.276, 22.158], [4.747, 8.677, 15.119], [1.709, 6.758, 17.041], [3.383, 8.537, 22.54], [0.595, 5.019, 17.361], [9.694, 1.526, 18.87], [8.594, 6.781, 20.576], [3.249, 10.252, 18.488], [8.396, 10.186, 18.416], [0.942, 8.532, 22.587], [9.702, 4.999, 18.92], [2.091, 6.781, 22.165], [8.324, 3.264, 18.456], [5.877, 3.28, 20.767], [2.096, 9.73, 16.62], [7.879, 6.241, 14.066], [3.122, 3.275, 18.473], [0.628, 3.279, 20.767], [6.2, 5.028, 22.588], [2.8, 8.581, 15.037], [7.187, 9.492, 16.23], [4.77, 10.376, 17.151], [2.093, 3.279, 22.162], [6.985, 6.787, 16.763], [1.987, 8.56, 18.847], [0.62, 6.781, 20.774], [7.145, 5.022, 18.609], [0.618, 10.282, 20.774], [8.21, 6.753, 18.54], [2.089, 10.282, 22.164], [8.635, 8.531, 22.531], [7.078, 3.498, 16.71], [5.67, 8.469, 17.118], [3.384, 1.532, 22.537], [3.349, 3.278, 20.579], [5.66, 5.113, 17.027], [5.869, 6.782, 20.777], [0.947, 5.029, 22.588], [10.005, 8.532, 21.06], [4.76, 5.029, 21.064], [9.579, 6.875, 17.074], [4.481, 3.381, 16.96], [9.728, 8.536, 18.995], [8.59, 10.282, 20.574], [4.499, 5.061, 18.879], [0.188, 5.287, 15.252], [6.195, 8.53, 22.59], [2.076, 1.389, 18.488], [7.183, 8.561, 18.642], [0.942, 1.535, 22.589], [9.642, 3.422, 16.905], [0.561, 8.429, 17.428], [4.516, 1.634, 18.934], [3.388, 5.03, 22.532], [8.634, 1.526, 22.533], [8.475, 9.949, 13.918], [0.416, 8.057, 15.192], [4.512, 8.484, 18.903], [8.573, 8.046, 15.3], [8.52, 4.236, 15.185], [6.05, 10.232, 14.048], [9.76, 9.998, 16.91], [4.404, 6.779, 16.961], [0.531, 1.495, 16.989], [9.096, 2.331, 13.909]]}, "notes_on_the_results": {"known_limit": "Where our DFT code holds a lanthanide's 4f shell in the core, it uses pslibrary's PAW files with an added f projector. That projector was set by agreement with VASP, so a repeat in VASP isn't wholly independent. "}, "run_times": ["melt and quench of 2 cells with the learned potential PET-MAD, 64 runs (154 atoms): 2,703 to 4,880 s each on 4 vCPUs (AMD EPYC).", "r²SCAN relaxation in VASP, 128 runs (154 atoms): 825 to 3,685 s each on 16 vCPUs (AMD EPYC, Intel Xeon).", "HSE06 single point in VASP, 4 runs (154 atoms): 1,452 to 1,565 s each on 16 vCPUs (AMD EPYC)."]}